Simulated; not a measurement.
{"formula": "Ni4PdCu7", "space_group": "P-1", "property": "Bader charges", "method": {"name": "r²SCAN, with Bader's analysis of the density", "program": "our DFT code", "known_error": "In our tests on over 100 crystals, our DFT code's and VASP's mean charges of an element differed by 0.01 e in the median, and by about 0.3 e at most, in perchlorates, where our DFT code's match a calculation with all the electrons."}, "notes": ["A Bader charge is not an oxidation state: in a salt it's usually smaller, and in an alloy it also counts how the atoms share the space.", "Our own script averages the atoms' charges, and gives any maximum of the density on a bond between two like atoms of a non-metal or metalloid to those atoms.", "Electrons between the atoms, as in an electride, count as an atom's unless the density has a maximum there."], "caution": "The crystal's structure or ground state is in some doubt; see the notes after the results.", "structure": {"cell": {"a": 4.348, "b": 5.089, "c": 6.657, "alpha": 100.95, "beta": 108.47, "gamma": 89.94}, "sites": [["Ni", "2i", 0.0005, 0.1714, 0.6606], ["Ni", "2i", 0.497, 0.5871, 0.3363], ["Pd", "1a", 0, 0, 0], ["Cu", "1c", 0, 0.5, 0], ["Cu", "2i", 0.0023, 0.3385, 0.3382], ["Cu", "2i", 0.4913, 0.9156, 0.6618], ["Cu", "2i", 0.4975, 0.2587, 0.9988]], "relaxed_in": "r²SCAN", "starting_structure": "a calculated one from the Alexandria database"}, "values": {"mean_charges_e": {"Ni": -0.02, "Pd": -0.39, "Cu": 0.07}, "mean_basin_volumes_Å3": {"Ni": 11.3, "Pd": 14.9, "Cu": 11.0}}, "ground_state": {"method": "r²SCAN", "program": "our DFT code", "energy_above_hull_meV_per_atom": 64, "magnetic_order": "antiferromagnetic", "kind_of_order_is_decided_in_this_method": false}, "notes_on_the_results": {"notes": ["The remaining notes are on the crystal's structure and ground state.", "The magnetic order is undecided, since the lowest states are too close to rank with confidence. DFT often gives a metal weak moments that the real one lacks, so this one's may not be real."]}, "run_times": {"this_property": ["Our DFT code, r²SCAN single point with Bader charges (24 atoms, 384 k-points, spin-polarised): 11 min on 16 vCPUs (Intel Xeon)."]}}